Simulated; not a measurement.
{"formula": "AlZrSbO6", "space_group": "P4_2nm", "property": "surface energy and band edges", "of": {"face": "(1 1 1)", "terminations": ["O, with Sb at 0.21 Å beneath it as cut", "AlO2, with O at 0.27 Å and Zr at 0.54 Å beneath it as cut"]}, "method": {"name": "r²SCAN on a slab, with HSE06 for the band edges that are marked so", "program": "dft", "known_error": "In our tests on ten faces, ionisation energies were on average 0.4 eV off in HSE06 and 0.8 in r²SCAN, and up to 1.1 and 1.7 too low (MgO), and seven faces' affinities 0.3 and 0.4 eV off on average, and up to 0.9 and 1.2; the surface energy is untested."}, "notes": ["The band edges given are the crystal's own.", "The surface stress is rough: in our test on one face of a metal, it went from 0.8 to 1.9 N/m with the mesh and the thickness.", "The cut breaks 6.2 Al–O (1.93 to 1.95 Å), 6.2 Sb–O (1.99 to 2.00 Å) and 3.1 Zr–O (2.08 Å) bonds per nm², for the two new faces together.", "The slab's two sides differ, so its energy and stress are their means, and any pair of numbers is in the order of the terminations.", "The slab is bare and stoichiometric. A learned potential (PET-OMat) chose its cut and starting positions, from which r²SCAN relaxed it, with its middle held. A reconstruction may have been missed.", "The values leave out spin–orbit coupling.", "The remaining notes are on the crystal's structure and ground state.", "The gap in r²SCAN is typically 20 to 30% too narrow, by our tests."], "caution": "Some of these results are doubtful; see the notes after them.", "structure": {"cell": {"a": 4.658, "c": 9.209}, "sites": [["Al", "2a", 0, 0, 0], ["Zr", "2a", 0, 0, 0.3315], ["Sb", "2a", 0, 0, 0.6663], ["O", "4c", 0.1839, 0.1839, 0.8373], ["O", "4c", 0.1973, 0.1973, 0.1557], ["O", "4c", 0.2049, 0.2049, 0.5073]], "relaxed_in": "r²SCAN", "starting_structure": "a calculated one from the Alexandria database", "slab": {"atoms": 108, "thickness_A": 18.6, "surface_cell": {"a": 6.59, "b": 10.32, "gamma": 71.4}}}, "values": {"mean_surface_energy_J_per_m2": 1.69, "ionisation_energy_eV": [7.07, 7.52], "electron_affinity_eV": [3.82, 4.26], "ionisation_energy_hse06_eV": [7.69, 8.32], "electron_affinity_hse06_eV": [3.28, 3.91], "work_function_eV": [7.06, 7.51], "mean_tensile_surface_stress_averaged_over_directions_N_per_m": 1.6, "outer_atoms_move_out_from_slab_middle_A": [{"O": -0.03}, {"Al": -0.22, "O": 0.31}]}, "ground_state": {"method": "r²SCAN", "program": "dft", "energy_above_hull_meV_per_atom": 60, "magnetic_order": "none"}, "notes_on_the_results": {"notes": ["The slab has no gap, because its faces have states of their own or charge passes between them. Moments or a larger reconstruction could open a gap and lower the energy.", "HSE06 was run on a mesh that is coarse for a slab with no gap, so its band edges are less sure."]}, "run_times": {"this_property": ["The learned potential PET-OMat, first guess at the structure, which DFT may not use (18 atoms): 14 s on 4 vCPUs (AMD EPYC).", "The learned potential PET-OMat, screening and relaxations of candidate slabs, 4 runs (at most 128 atoms): from 1.7 min (1 face) to 5.6 min (13 faces) on 16 vCPUs, summing to 14 min.", "r²SCAN relaxation in a fixed cell, 7 runs (cell with vacuum): from 43 s (54 atoms, 8 k-points, 6 steps) to 11 min (108 atoms, 36 k-points, 7 steps) on 16 vCPUs (Intel Xeon), summing to 20 min.", "r²SCAN single point, 13 runs: from 33 s (72 atoms, 12 k-points, cell with vacuum) to 9.4 min (108 atoms, 81 k-points, cell with vacuum) on 16 vCPUs, summing to 36 min.", "r²SCAN single point, 6 runs: from 19 s (18 atoms, 60 k-points) to 71 s (72 atoms, 4 k-points, cell with vacuum) on 4 vCPUs (Intel Xeon), summing to 3.4 min.", "r²SCAN single point with band energies, 2 runs (cell with vacuum): 2.5 min (90 atoms, 15 k-points, bands at 22 k-points) and 2.8 min (108 atoms, 12 k-points, bands at 14 k-points) on 16 vCPUs (Intel Xeon).", "r²SCAN single point with band energies, 2 runs (18 atoms, bands at 1 k-point): 20 s (32 k-points) and 25 s (75 k-points) on 4 vCPUs (Intel Xeon).", "HSE06 single point with band energies (18 atoms, 32 k-points, bands at 1 k-point): 9 s on 16 vCPUs (AMD EPYC).", "HSE06 single point, 3 runs (cell with vacuum): from 88 s (72 atoms, 4 k-points) to 8.0 min (72 atoms, 8 k-points) on 16 vCPUs (Intel Xeon), summing to 11 min.", "Together these used 23 vCPU-hours.", "These runs were for 4 cuts of its faces together."]}}